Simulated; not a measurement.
{"formula": "Cu7Ag", "space_group": "Pmmm", "property": "electric field gradients and quadrupole couplings", "method": {"name": "r²SCAN", "program": "dft", "known_error": "In our tests on 74 crystals, 83 quadrupole couplings of various elements lay typically 10% from the measured ones, and within 25% four times in five, though small ones can be far off."}, "notes": ["The gradients are for atoms at rest. Vzz is the tensor's principal value of largest size. A coupling is the size of eQVzz/h, for the isotope's tabulated quadrupole moment Q (Stone, IAEA, INDC(NDS)-0833, 2021). A site's number counts its element's sites in the structure's order."], "caution": "Some of these results are doubtful; see the notes after them.", "values": {"sites": {"Cu1": {"Vzz_1e21_V_per_m2": -0.23, "asymmetry": 0.23, "Vzz_axis": "along c", "isotope": "63Cu", "quadrupole_coupling_size_MHz": 1.25, "highest_NQR_line_MHz": 0.63}, "Cu2": {"Vzz_1e21_V_per_m2": -0.23, "asymmetry": 0.83, "Vzz_axis": "along b (towards a neighbouring Ag)", "isotope": "63Cu", "quadrupole_coupling_size_MHz": 1.24, "highest_NQR_line_MHz": 0.688}, "Cu3": {"Vzz_1e21_V_per_m2": 0.39, "asymmetry": 0.1, "Vzz_axis": "along c", "isotope": "63Cu", "quadrupole_coupling_size_MHz": 2.05, "highest_NQR_line_MHz": 1.03}, "Cu4": {"Vzz_1e21_V_per_m2": -0.16, "asymmetry": 0.2, "Vzz_axis": "at 32° to its shortest bond (to Cu)", "isotope": "63Cu", "quadrupole_coupling_size_MHz": 0.832, "highest_NQR_line_MHz": 0.419}, "Ag": {"Vzz_1e21_V_per_m2": 1.08, "asymmetry": 0.86}}}, "structure": {"cell": {"a": 2.625, "b": 5.227, "c": 7.122}, "sites": [["Cu", "1a", 0, 0, 0], ["Cu", "1c", 0, 0, 0.5], ["Cu", "1e", 0, 0.5, 0], ["Cu", "4v", 0.5, 0.2411, 0.2376], ["Ag", "1g", 0, 0.5, 0.5]], "relaxed_in": "r²SCAN", "starting_structure": "a calculated one from the Open Quantum Materials Database"}, "ground_state": {"method": "r²SCAN", "program": "dft", "energy_above_hull_meV_per_atom": 60, "magnetic_order": "none"}, "notes_on_the_results": {"notes": ["At Cu1, a coarser mesh of k-points changes the gradient by 16%.", "At Cu2, a coarser mesh of k-points changes the gradient by 8%.", "At Cu3, a coarser mesh of k-points changes the gradient by 11%.", "At Cu4, a coarser mesh of k-points changes the gradient by 18%.", "By Löwdin's projections, Cu1's d orbitals hold 9.80 electrons, and dxy + dx²−y² − (dxz + dyz)/2 − dz² is 0.00, with z along the axis of Vzz; Cu2's d orbitals hold 9.81 electrons, and dxy + dx²−y² − (dxz + dyz)/2 − dz² is 0.00, with z along the axis of Vzz; Cu3's d orbitals hold 9.81 electrons, and dxy + dx²−y² − (dxz + dyz)/2 − dz² is 0.00, with z along the axis of Vzz. These counts move charge from anions to cations, so they compare only between sites with like neighbours, and to about 0.03 electron. A positive imbalance makes Vzz more positive, but uneven p orbitals, which aren't counted, often outweigh it.", "At Ag, a coarser mesh of k-points may change the gradient by up to a quarter, or by 0.04 × 10²¹ V/m² where it is small.", "Where the asymmetry is near 1, Vzz's sign and axis say little.", "The remaining notes are on the crystal's structure and ground state.", "Another structure of this formula, one from OQMD in space group Pmmm too but with its atoms arranged differently, lies 9 meV per atom below the crystal."]}, "run_times": {"this_property": ["r²SCAN single point with electric field gradients, 2 runs (8 atoms): 22 s (1,944 k-points) and 33 s (3,872 k-points) on 16 vCPUs (AMD EPYC).", "r²SCAN single point (8 atoms, 910 k-points): 39 s on 4 vCPUs (AMD EPYC).", "Together these used 17 vCPU-minutes."]}}